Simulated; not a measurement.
{"formula": "C24H40N2Si2", "space_group": "P-1", "property": "electric field gradients and quadrupole couplings", "method": {"name": "r²SCAN+rVV10", "program": "dft", "known_error": "In our tests on 74 crystals, 83 quadrupole couplings of various elements lay typically 10% from the measured ones, and within 25% four times in five, though small ones can be far off."}, "notes": ["The gradients are for atoms at rest. Vzz is the tensor's principal value of largest size. A coupling is the size of eQVzz/h, for the isotope's tabulated quadrupole moment Q (Stone, IAEA, INDC(NDS)-0833, 2021). A site's number counts its element's sites in the structure's order.", "Our tests had no ²H, and no ¹⁴N in a molecule. Where water or a CH₃, NH₃ or NH₄ group turns, a measured coupling is an average, and can be far smaller.", "The remaining notes are on the crystal's structure and ground state.", "In a crystal of molecules, the gap in r²SCAN+rVV10 was typically 35 to 45% narrower than by G₀W₀ in our tests."], "structure": {"cell": {"a": 6.939, "b": 7.547, "c": 12.827, "alpha": 96.33, "beta": 88.56, "gamma": 114.3}, "sites": [["N", "2i", 0.225, 0.442, 0.4758], ["H", "2i", 0.0275, 0.1586, 0.8751], ["H", "2i", 0.0514, 0.476, 0.8417], ["H", "2i", 0.0603, 0.4792, 0.2694], ["H", "2i", 0.0902, 0.6812, 0.5641], ["H", "2i", 0.0513, 0.3449, 0.1468], ["H", "2i", 0.0978, 1.0054, 0.6358], ["H", "2i", 0.0841, 0.7743, 0.3571], ["H", "2i", 0.1204, 0.0904, 0.1689], ["H", "2i", 0.1874, 0.9855, 0.0517], ["H", "2i", 0.1969, 0.6538, 0.0006], ["H", "2i", 0.3528, 0.8616, 0.3948], ["H", "2i", 0.2937, 0.9422, 0.7545], ["H", "2i", 0.3042, 0.4804, 0.0093], ["H", "2i", 0.3542, 0.9181, 0.8833], ["H", "2i", 0.3748, 0.3026, 0.8101], ["H", "2i", 0.3944, 0.7698, 0.7768], ["H", "2i", 0.456, 0.6072, 0.2955], ["H", "2i", 0.4348, 0.772, 0.5581], ["H", "2i", 0.4478, 0.4484, 0.1822], ["H", "2i", 0.4733, 0.7316, 0.0163], ["Si", "2i", 0.3171, 0.8953, 0.2084], ["C", "2i", 0.049, 0.1127, 0.3943], ["C", "2i", 0.0523, 0.2921, 0.4347], ["C", "2i", 0.0767, 0.4902, 0.1852], ["C", "2i", 0.1322, 0.9582, 0.1314], ["C", "2i", 0.2347, 0.083, 0.3958], ["C", "2i", 0.2395, 0.8945, 0.3516], ["C", "2i", 0.2952, 0.6412, 0.1591], ["C", "2i", 0.319, 0.6273, 0.0398], ["C", "2i", 0.4047, 0.4158, 0.4773], ["C", "2i", 0.4154, 0.2401, 0.4383], ["C", "2i", 0.4064, 0.9172, 0.8022], ["C", "2i", 0.4661, 0.5974, 0.2099]], "relaxed_in": "r²SCAN+rVV10", "starting_structure": "a measured one from the Crystallography Open Database"}, "values": {"sites": {"N": {"Vzz_1e21_V_per_m2": -9.33, "asymmetry": 0.21, "Vzz_axis": "at 58° to its shortest bond (to C)", "isotope": "14N", "quadrupole_coupling_size_MHz": 4.61, "highest_NQR_line_MHz": 3.7}, "H1": {"Vzz_1e21_V_per_m2": 2.88, "asymmetry": 0.03, "isotope": "2H", "quadrupole_coupling_size_MHz": 0.199, "highest_NQR_line_MHz": 0.151}, "H2": {"Vzz_1e21_V_per_m2": 2.79, "asymmetry": 0.03, "isotope": "2H", "quadrupole_coupling_size_MHz": 0.193, "highest_NQR_line_MHz": 0.146}, "H3": {"Vzz_1e21_V_per_m2": 2.79, "asymmetry": 0.02, "isotope": "2H", "quadrupole_coupling_size_MHz": 0.193, "highest_NQR_line_MHz": 0.146}, "H4": {"Vzz_1e21_V_per_m2": 2.73, "asymmetry": 0.06, "isotope": "2H", "quadrupole_coupling_size_MHz": 0.189, "highest_NQR_line_MHz": 0.145}, "H5": {"Vzz_1e21_V_per_m2": 2.76, "asymmetry": 0.02, "isotope": "2H", "quadrupole_coupling_size_MHz": 0.19, "highest_NQR_line_MHz": 0.144}, "H6": {"Vzz_1e21_V_per_m2": 2.88, "asymmetry": 0.07, "isotope": "2H", "quadrupole_coupling_size_MHz": 0.199, "highest_NQR_line_MHz": 0.153}, "H7": {"Vzz_1e21_V_per_m2": 2.78, "asymmetry": 0.06, "isotope": "2H", "quadrupole_coupling_size_MHz": 0.192, "highest_NQR_line_MHz": 0.147}, "H8": {"Vzz_1e21_V_per_m2": 2.85, "asymmetry": 0.03, "isotope": "2H", "quadrupole_coupling_size_MHz": 0.197, "highest_NQR_line_MHz": 0.149}, "H9": {"Vzz_1e21_V_per_m2": 2.88, "asymmetry": 0.03, "isotope": "2H", "quadrupole_coupling_size_MHz": 0.199, "highest_NQR_line_MHz": 0.151}, "H10": {"Vzz_1e21_V_per_m2": 2.8, "asymmetry": 0.02, "isotope": "2H", "quadrupole_coupling_size_MHz": 0.193, "highest_NQR_line_MHz": 0.146}, "H11": {"Vzz_1e21_V_per_m2": 2.78, "asymmetry": 0.06, "isotope": "2H", "quadrupole_coupling_size_MHz": 0.192, "highest_NQR_line_MHz": 0.147}, "H12": {"Vzz_1e21_V_per_m2": 2.89, "asymmetry": 0.03, "isotope": "2H", "quadrupole_coupling_size_MHz": 0.2, "highest_NQR_line_MHz": 0.151}, "H13": {"Vzz_1e21_V_per_m2": 2.74, "asymmetry": 0.02, "isotope": "2H", "quadrupole_coupling_size_MHz": 0.189, "highest_NQR_line_MHz": 0.143}, "H14": {"Vzz_1e21_V_per_m2": 2.88, "asymmetry": 0.03, "isotope": "2H", "quadrupole_coupling_size_MHz": 0.199, "highest_NQR_line_MHz": 0.151}, "H15": {"Vzz_1e21_V_per_m2": 2.81, "asymmetry": 0.02, "isotope": "2H", "quadrupole_coupling_size_MHz": 0.194, "highest_NQR_line_MHz": 0.147}, "H16": {"Vzz_1e21_V_per_m2": 2.85, "asymmetry": 0.03, "isotope": "2H", "quadrupole_coupling_size_MHz": 0.197, "highest_NQR_line_MHz": 0.149}, "H17": {"Vzz_1e21_V_per_m2": 2.77, "asymmetry": 0.03, "isotope": "2H", "quadrupole_coupling_size_MHz": 0.192, "highest_NQR_line_MHz": 0.145}, "H18": {"Vzz_1e21_V_per_m2": 2.91, "asymmetry": 0.04, "isotope": "2H", "quadrupole_coupling_size_MHz": 0.201, "highest_NQR_line_MHz": 0.153}, "H19": {"Vzz_1e21_V_per_m2": 2.75, "asymmetry": 0.03, "isotope": "2H", "quadrupole_coupling_size_MHz": 0.19, "highest_NQR_line_MHz": 0.144}, "H20": {"Vzz_1e21_V_per_m2": 2.79, "asymmetry": 0.02, "isotope": "2H", "quadrupole_coupling_size_MHz": 0.193, "highest_NQR_line_MHz": 0.146}, "Si": {"Vzz_1e21_V_per_m2": 1.49, "asymmetry": 0.43}, "C1": {"Vzz_1e21_V_per_m2": 2.35, "asymmetry": 0.35}, "C2": {"Vzz_1e21_V_per_m2": 3.22, "asymmetry": 0.58}, "C3": {"Vzz_1e21_V_per_m2": 0.56, "asymmetry": 0.58}, "C4": {"Vzz_1e21_V_per_m2": -1.11, "asymmetry": 0.16}, "C5": {"Vzz_1e21_V_per_m2": 3.85, "asymmetry": 0.22}, "C6": {"Vzz_1e21_V_per_m2": -1.2, "asymmetry": 0.74}, "C7": {"Vzz_1e21_V_per_m2": -1.49, "asymmetry": 0.05}, "C8": {"Vzz_1e21_V_per_m2": 0.47, "asymmetry": 0.58}, "C9": {"Vzz_1e21_V_per_m2": 2.76, "asymmetry": 0.42}, "C10": {"Vzz_1e21_V_per_m2": 2.48, "asymmetry": 0.05}, "C11": {"Vzz_1e21_V_per_m2": -1.15, "asymmetry": 0.1}, "C12": {"Vzz_1e21_V_per_m2": 0.5, "asymmetry": 0.46}}}, "ground_state": {"method": "r²SCAN+rVV10", "program": "dft", "energy_above_hull_meV_per_atom": 132, "magnetic_order": "none"}, "notes_on_the_results": {"notes": ["By Löwdin's projections, N's p orbital along the axis of Vzz holds 1.61 electrons, and the two across it 1.16 each on average. These counts move charge from anions to cations, so they compare only between sites with like neighbours, and to about 0.03 electron. In our tests such counts followed large changes of a gradient, but not always those of about 10%.", "The remaining notes are on the crystal's structure and ground state.", "Its volume ends 5% smaller than in the measured structure from which it began. The calculation leaves out thermal and zero-point expansion."]}, "run_times": {"this_property": ["r²SCAN+rVV10 single point with electric field gradients (68 atoms, 80 k-points): 25 s on 16 vCPUs (AMD EPYC).", "r²SCAN+rVV10 single point (68 atoms, 80 k-points): 37 s on 16 vCPUs (AMD EPYC).", "Together these used 17 vCPU-minutes."]}}